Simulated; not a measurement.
{"property": "binding energies and charge levels of a defect pair", "host": "zinc-blende GaP", "formula": "GaP", "space_group": "F-43m", "defect": "Si on a site of Ga next to Te on a site of P", "symbol": "Si_Ga–Te_P", "method": "The defects' values and the gaps are calculated by DFT, and not measured. The main ones are the hybrid HSE06's, with r²SCAN's beside them where those were obtained. The program is the DFT code, a plane-wave PAW code, at 420 eV, with one mean-value k-point in each supercell. In every functional the cell is held at r²SCAN's lattice, and the host's sites and the distances between them are r²SCAN's. At each charge r²SCAN relaxed many starts in the small cell (sites, bonds made or broken, spins and random moves), and the best of those in the main cell. HSE06 then relaxed the best few at the charges that might be stable, with further starts where a carrier might settle on one atom. In the main cell the lowest states' energies add r²SCAN's change from that k-point to a 2×2×2 mesh. Charged cells have Kumagai and Oba's correction (Phys. Rev. B 89, 195205), by our own code, with the static permittivity. Band edges are the perfect crystal's in the same functional, a hybrid's from a coarse mesh plus r²SCAN's change to a fine one, and they aren't shifted to the measured gap. As a check of the size, r²SCAN's lowest structures were relaxed again in the large cell. There is no spin–orbit coupling, dispersion term or vibrational energy. Each run's spin is collinear and fixed. Open shells with no net spin were tried only on dangling bonds in a covalent crystal, or where some moments had turned over by themselves. Holes on separate anions were mostly tried only with parallel spins, so their net spin is undecided.", "known_error": "Against 60 measured levels of pairs, most of them in Si and none a deep one in an oxide, this method's HSE06 missed by 0.09 eV on average and by at most 0.42, so close levels or spins may be in the wrong order, and 14 of the 60 came out metastable or at or beyond a band's edge. Against 18 measured binding energies HSE06 missed by 0.21 eV on average and by at most 0.74, nearly always binding too strongly. Other functionals' values weren't checked against measurements. Levels in wide-gap oxides and nitrides are probably less sure, since they move with the share of exact exchange. The large cell moved about 95% of r²SCAN's levels and bindings by 0.09 eV or less, though it tends to move a layered host's further. Searching 61 defects again, with three times the random moves, found a lower state in HSE06 for 5 of them, by 0.2 to 0.5 eV, and at 7 of 183 stable charges.", "definitions": "The two parts are nearest neighbours of their kinds of site, and an interstitial lies beside its partner or on an atom beside it. A binding energy is the separate parts' energy less the pair's, so it's positive where they attract. At a fixed charge the parts share it in the cheapest way that their counted states allow, which may leave a hole (h⁺) or an electron (e⁻) to the crystal. At a given Fermi level each has its own stable charge, and electrons come and go at that level. A neutral defect is the lowest of its neutral state and its charged ones with their carriers given to the crystal, at the band's edge or self-trapped. Each charge has the lowest sites, shape and spin that were found for it, so a level may join states on unlike sites. Levels are thermodynamic. Stable charges, structures and unlabelled values are HSE06's. A level at or just beyond an edge is of a localised state, and may lie inside the real gap, above all where HSE06's is too narrow. Another functional's values are for the same charges, from its own valence band, and may lie outside its own gap. They're left out where no such state was obtained in it, or its lowest isn't counted. A state isn't counted if a carrier has over 30% of its weight spread on the far half of the atoms, so shallow, hydrogen-like levels are missing, and such a donor or acceptor shows as charged across the gap. Nor is one in which the host breaks down at an extreme charge, by joining its anions with more holes than the parts bring or by further atoms leaving their sites, though most that have a milder charge's shape do count, as do most pairs with v_O at +2. Such states weren't searched in full. A state's energy is its cell's less the perfect cell's, with its electrons exchanged at the valence band's top and no reservoir for its atoms. Its nearest atoms are in Å from its middle. An atom's moment is the spin in its share of the cell, which can be a neighbour's dangling bond's. A small v is a vacancy.", "notes_with_values_in_HSE06_unless_they_name_another_method": ["Some of these results are doubtful; see the notes after them."], "band_gap_eV": {"HSE06": 2.24, "r2SCAN": 1.84}, "binding_energies": {"at_fixed_charge": [{"reaction": "Si_Ga(+1) + Te_P(+1) → Si_Ga–Te_P(+2)", "binding_eV": {"HSE06": -0.55, "r2SCAN": -0.53, "r2SCAN_in_the_large_cell": -0.53}}, {"reaction": "Si_Ga(+1) + Te_P(+1) + 2 e⁻ → Si_Ga–Te_P(0)", "binding_eV": {"HSE06": 0.97}}], "by_fermi_level_in_HSE06": [{"fermi_level": "the valence band's top", "reaction": "Si_Ga(+1) + Te_P(+1) → Si_Ga–Te_P(+2)", "binding_eV": {"HSE06": -0.55}}, {"fermi_level": "mid-gap", "reaction": "Si_Ga(+1) + Te_P(+1) → Si_Ga–Te_P(+2)", "binding_eV": {"HSE06": -0.55}}, {"fermi_level": "the conduction band's bottom", "reaction": "Si_Ga(+1) + Te_P(+1) + 2 e⁻ → Si_Ga–Te_P(0)", "binding_eV": {"HSE06": 0.97}}], "between_neutral_defects_in_HSE06": {"binding_eV": {"HSE06": 0.97}, "with_their_carriers_in_the_crystal": ["Si_Ga(+1)", "Te_P(+1)"]}, "further_apart_in_r2SCAN": {"charge": 2, "about": "Some pairings beyond nearest neighbours, on the nearest pair's kinds of site, each relaxed once at its spin, with no search. A negative energy means that it's bound more strongly.", "pairings": [{"sites_apart_Å": 4.52, "energy_above_the_nearest_pair_eV": {"r2SCAN": -0.24}}]}}, "stable_charges_in_HSE06": [2, 0], "charge_transition_levels": [{"transition": "(+2/0)", "above_valence_band_eV": {"HSE06": 1.48, "r2SCAN": 1.21, "r2SCAN_in_the_large_cell": 1.21}, "below_conduction_band_in_HSE06_eV": 0.76}], "levels_of_metastable_charges_between": [{"transition": "(+2/+1)", "above_valence_band_eV": {"HSE06": 1.61, "r2SCAN": 1.27}, "below_conduction_band_in_HSE06_eV": 0.63}, {"transition": "(+1/0)", "above_valence_band_eV": {"HSE06": 1.35, "r2SCAN": 1.15}, "below_conduction_band_in_HSE06_eV": 0.89}], "parts_alone": {"Si_Ga": {"stable_charges_in_HSE06": [1], "charge_transition_levels": []}, "Te_P": {"stable_charges_in_HSE06": [1], "charge_transition_levels": [], "levels_at_or_just_beyond_an_edge_in_HSE06": [{"transition": "(+1/-1)", "above_valence_band_eV": {"HSE06": 2.32, "r2SCAN": 2.0, "r2SCAN_in_the_large_cell": 1.99}, "below_conduction_band_in_HSE06_eV": -0.09}]}}, "states": [{"method": "HSE06, with r²SCAN's change to the finer mesh in its energy", "charge": 2, "stable_for_fermi_levels_eV": [0.0, 1.48], "net_spin_μB": 0, "structure": "One Te lies on a 4-fold site of P, with 1 Si at 2.55 Å and 3 Ga at 2.69 Å. One Si lies on a 4-fold site of Ga, with 3 P at 2.26 Å and 1 Te at 2.55 Å. Those two atoms are 2.55 Å apart.", "energy_eV": {"HSE06": -3080.941}, "of_which_Kumagai_Oba_correction_eV": 0.505, "nearest_atoms": ["Te -0.74 0.73 -0.73", "Si 0.74 -0.73 0.73", "P -0.71 -1.96 1.96", "P 1.96 -1.96 -0.71", "P 1.96 0.71 1.96", "Ga -2.30 2.30 0.79", "Ga -2.30 -0.79 -2.30", "Ga 0.79 2.30 -2.30"]}, {"method": "HSE06, with r²SCAN's change to the finer mesh in its energy", "charge": 1, "stable_for_fermi_levels_eV": null, "net_spin_μB": 1, "structure": "One Te lies on a 4-fold site of P, with 3 Ga at 2.64 Å and 1 Si at 2.87 Å. One Si lies 0.70 Å from a 4-fold site of Ga, with 3 P at 2.24 Å and 1 Te at 2.87 Å. Those two atoms are 2.87 Å apart. Its largest moments, in μB, are 0.41 on Si.", "energy_eV": {"HSE06": -3079.334}, "of_which_Kumagai_Oba_correction_eV": 0.147}, {"method": "HSE06, with r²SCAN's change to the finer mesh in its energy", "charge": 0, "stable_for_fermi_levels_eV": [1.48, 2.24], "net_spin_μB": 0, "structure": "One Te lies on a 4-fold site of P, with 3 Ga at 2.61 Å. One Si lies between the sites, with 3 P at 2.29 Å and 3 Ga at 2.91 Å. A 4-fold site of Ga is empty, 2.12 Å from the Te and 1.31 Å from the Si. Those two atoms are 3.44 Å apart.", "energy_eV": {"HSE06": -3077.983}, "of_which_Kumagai_Oba_correction_eV": 0, "nearest_atoms": ["Te -1.07 1.07 -1.07", "Si 0.91 -0.91 0.91", "P 1.53 -1.53 -1.20", "P 1.53 1.21 1.53", "P -1.21 -1.53 1.53", "Ga 0.23 2.67 -2.67", "Ga -2.67 -0.23 -2.67", "Ga -2.67 2.67 0.23", "Ga 2.90 -0.17 2.90", "Ga 0.17 -2.90 2.90", "Ga 2.90 -2.90 0.17"], "next_state_found": {"method": "HSE06", "higher_by_eV": {"HSE06": 0.38}, "net_spin_μB": 0, "structure": "One Si lies 0.43 Å from a 4-fold site of Ga, with 4 P at 2.28 to 2.55 Å and 1 Ga at 2.52 Å. One Te lies on a 4-fold site of P, with 4 Ga at 2.61 to 3.31 Å. One Ga lies between the sites, with 3 P at 2.34 to 2.38 Å and 1 Si at 2.52 Å. A 4-fold site of Ga is empty, 3.49 Å from the Si, 2.13 Å from the Te and 1.18 Å from the Ga."}}], "search": {"charges_tried": [-2, -1, 0, 1, 2, 3, 4], "r2SCAN_relaxations_in_the_small_cell": 420, "r2SCAN_relaxations_in_the_main_cell": 28, "HSE06_relaxations": 8}, "host_crystal": {"lattice": "relaxed in r²SCAN", "primitive_cell_Å": ["2.7255 -2.7255 0.0000", "-2.7255 0.0000 -2.7255", "2.7255 2.7255 0.0000"], "atoms_Å": ["Ga 0.0000 0.0000 0.0000", "P 1.3628 -1.3628 -1.3627"], "static_permittivity_in_r2SCAN_xx_yy_zz": [11.4, 11.4, 11.4], "supercells": {"small": {"atoms": 64, "nearest_image_Å": 10.9}, "main": {"atoms": 216, "nearest_image_Å": 16.4, "matrix": [[-3, -6, -3], [-3, 0, 3], [-3, 0, -3]], "k_point": [0.23, -0.23, -0.25]}, "large": {"atoms": 512, "nearest_image_Å": 21.8}}}, "notes_on_the_results": {"notes_with_values_in_HSE06_unless_they_name_another_method": ["Te_P(-1) has more of the host's atoms off their sites than at +1, so its further carriers may be held by the rearranged host as much as by the defect."]}, "run_times": ["search of many r²SCAN relaxations, four at a time, in the small cell, 11 runs (64 atoms): 667 to 3,395 s each on 16 vCPUs (AMD EPYC).", "r²SCAN relaxation, in the main cell, 30 runs: 4 to 14 s each on one H100.", "HSE06 band edges, in the primitive cell (2 atoms): 6 s on 32 vCPUs (AMD EPYC).", "r²SCAN band edges, in the primitive cell, 2 runs (2 atoms): 5 to 24 s each on 32 vCPUs (AMD EPYC).", "HSE06 relaxation, in the main cell, 9 runs: 10 to 33 s each on one H100.", "r²SCAN single point, in the main cell on 2×2×2 k-points, 14 runs: 7 to 14 s each on one H100.", "r²SCAN single point, in the main cell, 3 runs: 4 to 6 s each on one H100.", "r²SCAN relaxation, in the large cell, 3 runs: 11 to 17 s each on one H100."]}